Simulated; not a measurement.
{"film": "amorphous HfAl₂O₅", "guest": "Ru", "method": "Plane-wave PAW DFT in our DFT code, at Γ, in fixed periodic cells with one added atom of the guest. Many starts were proposed by a learned potential, and r²SCAN found every structure here, with a cutoff of 330 eV, coarse grids and a held total spin. Energies are single points at those structures, with a free spin and the program's search for lower electronic states, in r²SCAN, r²SCAN+rVV10 and PBEsol at 570 eV, and in HSE06 and DD-PBE0 at 510 eV. (The cutoffs are smooth, and the program's warnings quote their upper ends, 10% higher.) Another method may prefer another site, spin or path than r²SCAN's. DD-PBE0 is PBE0 with 1/ε∞ of exact exchange, here 0.3. A full shell with a wide gap was tested for a magnetic state only in r²SCAN. There is no spin–orbit coupling, and no thermal or zero-point term. A cell's highest filled and lowest empty Kohn–Sham levels are given where they lie at the guest, shifted for its images, which can put them outside the gap.", "cells": "The film is modelled by 6 periodic cells, with no surface, which were chosen from 8 for a low energy and a wide gap. First the learned potential PET-MAD-S 1.6 quenched them from the melt at a median rate of about 70 K/ps, with springs to keep hot anions from pairing. r²SCAN, in an earlier build of our DFT code, then aged each by keeping whichever of over 100 local disturbances lowered it, and r²SCAN+rVV10 relaxed it to zero stress. This record uses 2 of them.", "check_against_measurements": "We found no measured energy of solution or charge level to check these against. Ten ions' bonds in silica, two silicate glasses and As₂Se₃ were a mean of 3.7% from those in X-ray absorption, and mostly too long, which missed our mark of 3%. The measured ions have compensating charges nearby, which these lack, and six are in a glass of another composition.", "known_errors": "Cells scatter by a median 0.14 eV, and in 10 trials another seed's first search moved the stablest energy by a mean of 0.15 eV (each about 6% of a typical one), and at worst by 0.65 eV. In cells four times as large, 9 energies at charge +1 moved by a mean of 0.02 eV (about 1%), 16 at +2 by 0.10 eV (2%), and 10 at higher charges by 0.25 eV (5%), and at worst by 0.53 eV. About a tenth of charged sites have a potential that is centred away from the guest, and can be further off. VASP's r²SCAN, at the same structures, differed from 21 energies of solution by a mean of 0.04 eV (1.5%). A search twice as hard found a site over 0.1 eV lower for 16 of 81 charges, and ended that much higher for 3. Real films have rarer and deeper sites, and other defects, than a few small cells do, and their density may differ.", "film_alone": {"atoms_in_a_cell": {"Al": 28, "Hf": 14, "O": 70}, "density_g_per_cm3": 5.83, "r²SCAN_permittivity_at_Γ_as_a_median_of_three_cells": {"static": 13.56, "optical": 3.38}, "gap_at_Γ_eV": {"r²SCAN": 4.77, "r²SCAN+rVV10": 4.72, "PBEsol": 4.12, "HSE06": 5.89, "DD-PBE0": 7.15}}, "definitions": "An energy of solution is that of moving one atom from its own crystal (hcp Ru, relaxed in each semilocal method on a dense mesh), or from the vacuum, to the lowest site found in a cell. Any electrons go to or from the middle of that method's gap. A real contact sets another Fermi level, and each eV higher adds the charge × 1 eV, so a negative energy needn't mean that the metal dissolves. A charge is the whole cell's, and needn't be the guest's oxidation state. Its images are corrected by Kumagai and Oba's scheme. Charges from −1 to +4 were tried. A learned potential relaxed over 100 starts in a cell, in its voids and its bonds, and at each charge r²SCAN relaxed the lowest few and some others. In cell 1 r²SCAN also started from low sites found there for Co, Hf and Ir. In cell 2 r²SCAN also started from low sites found there for Ta, Ti and Ir. The guest replaces no atom, so a slow reaction with the film could end lower. A charge has values only if r²SCAN leaves no loose electron, hole or spin in the film in at least half of the cells, though the film's own bonds may take up or give a pair of electrons. A level under 0 or over the gap lies in a band. Two of the film's atoms count as bonded up to 0.33 Å over their covalent radii's sum, unless both are Si, Ge, B or P and they share two or more N, O or C neighbours. A bond is listed as broken or made only if their distance also changes by over 0.5 Å, and a metal's contacts with metals, Si or Ge aren't listed.", "stablest_charge_at_mid-gap": {"r²SCAN": "+2", "PBEsol": "+2", "HSE06": "+2", "DD-PBE0": "+2"}, "its_mean_energy_of_solution_eV": {"from_its_crystal": {"PBEsol": 2.73}, "from_the_free_atom": {"r²SCAN": -3.66, "r²SCAN+rVV10": -4.2, "PBEsol": -5.04, "HSE06": -3.51, "DD-PBE0": -3.56}}, "references'_moments_μB": {"the_free_atom": 4.0}, "mean_charge_levels_over_the_valence_edge_eV": {"r²SCAN": {"+4/+3": 1.47, "+3/+2": 1.64, "+2/+1": 2.41, "+1/0": 2.54, "0/−1": 3.77}, "r²SCAN+rVV10": {"+4/+3": 1.48, "+3/+2": 1.61, "+2/+1": 2.39, "+1/0": 2.53, "0/−1": 3.77}, "PBEsol": {"+4/+2": 1.2, "+2/0": 2.14, "0/−1": 3.49}, "HSE06": {"+4/+3": 2.1, "+3/+2": 2.35, "+2/+1": 3.33, "+1/0": 3.42, "0/−1": 4.68}, "DD-PBE0": {"+4/+3": 2.72, "+3/+2": 3.1, "+2/+1": 4.07, "+1/0": 4.18, "0/−1": 5.42}}, "methods_agree_on": {"the_stablest_charge": true, "the_sign_from_its_crystal": true, "the_sign_from_the_free_atom": true}, "by_charge": {"−1": {"mean_from_its_crystal_eV": {"r²SCAN": 4.18, "r²SCAN+rVV10": 4.07, "PBEsol": 4.3}, "mean_from_the_free_atom_eV": {"r²SCAN": -2.09, "r²SCAN+rVV10": -2.6, "PBEsol": -3.46, "HSE06": -0.92, "DD-PBE0": -0.62}, "r²SCAN_lowest_sites": {"cell 1": {"from_its_crystal_eV": 4.78, "charge_correction_in_that_eV": 0.17, "film's_bonds_changed": {"broken": {"Al–O": 12, "Hf–O": 3}, "made": {"Al–O": 6, "Hf–O": 4}}, "neighbours_Å": "O 2.00, O 2.25, O 2.35, Hf 2.46, Al 2.65, Hf 2.75", "guest's_Bader_charge_e": -0.28, "cell's_moment_μB": 1.0, "guest's_Hirshfeld_moment_μB": 0.73, "highest_filled_level": {"over_the_film's_valence_edge_eV": 3.09, "share_on_the_guest": 0.74}, "lowest_empty_level": {"over_the_film's_valence_edge_eV": 4.7, "share_on_the_guest": 0.54}, "atoms_within_3.6_Å_of_the_guest_xyz": "O 0.02 -1.46 -1.36; O 0.01 1.40 1.77; O -0.20 0.95 -2.14; Hf 2.40 0.47 0.26; Al 0.22 -0.24 2.63; Hf -2.06 1.24 1.34; Al 1.56 -2.30 -1.11; Al 0.59 2.55 -1.59; O -1.70 -0.52 2.50; Al -1.93 1.40 -2.02; Al 0.30 -0.75 -3.04; O 2.25 1.85 -1.21; O 0.35 -2.06 2.39; O -2.18 -2.31 0.48; O 2.16 -0.42 2.35; O -2.72 -0.23 -1.83; O -2.48 2.12 -0.50; O 3.05 -1.07 -0.79; O 0.14 3.34 -0.02; Al -1.38 -2.36 2.11"}, "cell 2": {"from_its_crystal_eV": 3.57, "charge_correction_in_that_eV": 0.16, "film's_bonds_changed": {"broken": {"Al–O": 9, "Hf–O": 8}, "made": {"Al–O": 13, "Hf–O": 6}}, "neighbours_Å": "O 2.05, O 2.16, O 2.32, Hf 2.41, O 2.66", "guest's_Bader_charge_e": -0.03, "cell's_moment_μB": 1.0, "guest's_Hirshfeld_moment_μB": 0.73, "highest_filled_level": {"over_the_film's_valence_edge_eV": 3.36, "share_on_the_guest": 0.55}, "lowest_empty_level": {"over_the_film's_valence_edge_eV": 4.73, "share_on_the_guest": 0.37}}}}, "0": {"mean_from_its_crystal_eV": {"r²SCAN": 2.79, "r²SCAN+rVV10": 2.67, "PBEsol": 2.88}, "mean_from_the_free_atom_eV": {"r²SCAN": -3.48, "r²SCAN+rVV10": -4.0, "PBEsol": -4.89, "HSE06": -2.66, "DD-PBE0": -2.46}, "r²SCAN_lowest_sites": {"cell 1": {"film's_bonds_changed": {"broken": {"Al–O": 12, "Hf–O": 3}, "made": {"Al–O": 7, "Hf–O": 4}}, "neighbours_Å": "O 1.95, O 2.11, O 2.29, Hf 2.50, O 2.55", "guest's_Bader_charge_e": 0.17, "cell's_moment_μB": 0, "highest_filled_level": {"over_the_film's_valence_edge_eV": 2.32, "share_on_the_guest": 0.73}, "lowest_empty_level": {"over_the_film's_valence_edge_eV": 4.59, "share_on_the_guest": 0.46}, "atoms_within_3.6_Å_of_the_guest_xyz": "O 0.01 -1.38 -1.38; O -0.19 1.05 -1.82; O 0.00 1.56 1.68; Hf 2.40 0.67 0.25; O 0.24 -1.62 1.95; Al 0.19 0.05 2.68; Hf -2.11 1.46 1.37; Al 1.60 -2.13 -1.16; O -2.24 -2.07 0.43; O -1.75 -0.26 2.52; Al 0.28 -0.60 -3.04; O 2.11 -0.20 2.36; Al -1.92 1.62 -2.02; O 2.22 2.06 -1.17; Al 0.58 2.77 -1.61; O 3.05 -0.86 -0.80; O -2.71 -0.02 -1.87; Al -1.50 -2.09 2.07; O -2.44 2.34 -0.49; Al 2.01 -2.02 2.06; O 2.09 -2.79 0.51; O 0.09 3.54 -0.06"}, "cell 2": {"from_its_crystal_eV": 2.03, "film's_bonds_changed": {"broken": {"Al–O": 9, "Hf–O": 8}, "made": {"Al–O": 13, "Hf–O": 5}}, "neighbours_Å": "O 2.03, O 2.12, O 2.17, O 2.25, Hf 2.52", "guest's_Bader_charge_e": 0.3, "cell's_moment_μB": 0, "highest_filled_level": {"over_the_film's_valence_edge_eV": 2.47, "share_on_the_guest": 0.74}, "lowest_empty_level": {"over_the_film's_valence_edge_eV": 4.38, "share_on_the_guest": 0.32}, "atoms_within_3.6_Å_of_the_guest_xyz": "O 0.02 -1.84 0.88; O -1.04 0.85 1.64; O -0.40 2.09 -0.42; O 0.24 -1.33 -1.79; Hf 2.23 0.34 1.13; Hf 1.54 -2.42 -0.42; O 1.12 -0.24 2.77; Hf -2.33 1.98 0.46; Al 1.14 2.92 -0.26; O 1.76 2.43 1.29; O -3.25 0.00 0.31; Al -0.78 2.65 -2.10; O 2.89 -1.64 1.07; Hf 0.57 -0.22 -3.53"}}}, "+1": {"mean_from_its_crystal_eV": {"r²SCAN+rVV10": 2.5, "PBEsol": 2.86}, "mean_from_the_free_atom_eV": {"r²SCAN": -3.64, "r²SCAN+rVV10": -4.17, "PBEsol": -4.91, "HSE06": -3.13, "DD-PBE0": -3.06}, "r²SCAN_lowest_sites": {"cell 1": {"charge_correction_in_that_eV": 0.1, "film's_bonds_changed": {"broken": {"Al–O": 13, "Hf–O": 3}, "made": {"Al–O": 6, "Hf–O": 4}}, "guest's_Bader_charge_e": 0.57, "cell's_moment_μB": 1.0, "guest's_Hirshfeld_moment_μB": 0.85, "highest_filled_level": {"over_the_film's_valence_edge_eV": 1.59, "share_on_the_guest": 0.64}, "lowest_empty_level": {"over_the_film's_valence_edge_eV": 2.62, "share_on_the_guest": 0.71}}, "cell 2": {"from_its_crystal_eV": 1.8, "charge_correction_in_that_eV": 0.08, "film's_bonds_changed": {"broken": {"Al–O": 10, "Hf–O": 8}, "made": {"Al–O": 13, "Hf–O": 5}}, "neighbours_Å": "O 1.98, O 2.05, O 2.11, O 2.13, Hf 2.74", "guest's_Bader_charge_e": 0.66, "cell's_moment_μB": 1.0, "guest's_Hirshfeld_moment_μB": 0.92, "highest_filled_level": {"over_the_film's_valence_edge_eV": 1.75, "share_on_the_guest": 0.72}, "lowest_empty_level": {"over_the_film's_valence_edge_eV": 2.89, "share_on_the_guest": 0.73}, "atoms_within_3.6_Å_of_the_guest_xyz": "O 0.16 -1.77 0.88; O -0.93 0.80 1.64; O -0.25 2.05 -0.42; O 0.25 -1.22 -1.73; Hf 2.44 0.34 1.20; Hf 1.67 -2.38 -0.45; Hf -2.23 1.96 0.44; O 1.26 -0.24 2.75; O -3.15 -0.05 0.30; Al 1.28 2.95 -0.27; O 1.88 2.41 1.27; Al -0.63 2.65 -2.11; Al -1.00 -2.60 -2.25; O -2.31 2.20 -1.66"}}}, "+2": {"mean_from_its_crystal_eV": {"PBEsol": 2.73}, "mean_from_the_free_atom_eV": {"r²SCAN": -3.66, "r²SCAN+rVV10": -4.2, "PBEsol": -5.04, "HSE06": -3.51, "DD-PBE0": -3.56}, "r²SCAN_lowest_sites": {"cell 1": {"from_its_crystal_eV": 2.89, "charge_correction_in_that_eV": 0.37, "film's_bonds_changed": {"broken": {"Al–O": 3, "Hf–O": 1}, "made": {"Al–O": 2, "Hf–O": 1}}, "neighbours_Å": "O 2.08, O 2.08, O 2.12, O 2.14, O 2.16, O 2.27, Hf 2.68, Hf 2.70", "guest's_Bader_charge_e": 1.06, "cell's_moment_μB": 0, "highest_filled_level": {"over_the_film's_valence_edge_eV": 1.14, "share_on_the_guest": 0.71}, "lowest_empty_level": {"over_the_film's_valence_edge_eV": 3.57, "share_on_the_guest": 0.62}, "atoms_within_3.6_Å_of_the_guest_xyz": "O -0.08 -1.98 -0.61; O -0.72 1.79 0.77; O -1.24 0.05 -1.73; O 1.23 -0.26 1.73; O -1.22 -0.89 1.54; O 1.40 0.75 -1.62; Hf 0.47 -0.75 -2.53; Hf 1.86 -1.89 0.48; Al -1.55 -2.19 0.41; Al -1.33 0.83 2.35; O 2.04 -1.95 -1.80; Al 0.37 2.92 1.65; Al -2.50 2.41 0.33; Al -0.13 -1.58 3.12; O 0.59 -2.87 2.01"}, "cell 2": {"from_its_crystal_eV": 2.33, "charge_correction_in_that_eV": 0.42, "film's_bonds_changed": {"broken": {"Al–O": 10, "Hf–O": 8}, "made": {"Al–O": 13, "Hf–O": 5}}, "neighbours_Å": "O 1.95, O 2.00, O 2.04, O 2.10, Hf 3.00", "guest's_Bader_charge_e": 1.06, "cell's_moment_μB": 2.0, "guest's_Hirshfeld_moment_μB": 1.68, "highest_filled_level": {"over_the_film's_valence_edge_eV": 1.02, "share_on_the_guest": 0.64}, "lowest_empty_level": {"over_the_film's_valence_edge_eV": 2.07, "share_on_the_guest": 0.73}}}}, "+3": {"mean_from_its_crystal_eV": {"r²SCAN": 3.36, "r²SCAN+rVV10": 3.22, "PBEsol": 3.79}, "mean_from_the_free_atom_eV": {"r²SCAN": -2.91, "r²SCAN+rVV10": -3.45, "PBEsol": -3.98, "HSE06": -2.92, "DD-PBE0": -3.09}, "r²SCAN_lowest_sites": {"cell 1": {"charge_correction_in_that_eV": 1.05, "film's_bonds_changed": {"broken": {"Al–O": 14, "Hf–O": 3}, "made": {"Al–O": 9, "Hf–O": 4}}, "neighbours_Å": "O 1.83, O 1.97, O 2.00, O 2.04", "guest's_Bader_charge_e": 1.36, "cell's_moment_μB": 3.0, "guest's_Hirshfeld_moment_μB": 2.17, "highest_filled_level": {"over_the_film's_valence_edge_eV": -0.03, "share_on_the_guest": 0.59}, "lowest_empty_level": {"over_the_film's_valence_edge_eV": 1.53, "share_on_the_guest": 0.66}, "atoms_within_3.6_Å_of_the_guest_xyz": "O 0.41 -1.31 -1.22; O -1.48 -1.07 0.74; O 0.33 1.22 -1.56; O 0.34 1.24 1.59; O -2.23 0.14 -1.76; Al 2.14 -1.82 -0.84; O -1.83 2.29 -0.14; Al -1.46 1.81 -1.81; Al 0.80 -0.32 -2.87; Hf 2.66 1.13 0.81; Al -2.69 -1.31 -0.64; Hf -1.83 1.64 1.84; O 0.61 -1.57 2.60; Al 0.54 0.14 3.09; Al -1.22 -1.84 2.45; O -1.36 -0.02 3.04; O 3.32 -0.39 -0.32; Al 1.08 3.08 -1.26; O 2.51 -2.40 0.88"}, "cell 2": {"from_its_crystal_eV": 2.73, "charge_correction_in_that_eV": 0.62, "film's_bonds_changed": {"broken": {"Al–O": 12, "Hf–O": 15}, "made": {"Al–O": 8, "Hf–O": 14}}, "neighbours_Å": "O 1.97, O 2.02, O 2.03, O 2.03, O 2.03, O 2.42", "guest's_Bader_charge_e": 1.5, "cell's_moment_μB": 1.0, "guest's_Hirshfeld_moment_μB": 0.79, "highest_filled_level": {"over_the_film's_valence_edge_eV": 1.61, "share_on_the_guest": 0.7}, "lowest_empty_level": {"over_the_film's_valence_edge_eV": 2.59, "share_on_the_guest": 0.69}, "atoms_within_3.6_Å_of_the_guest_xyz": "O -1.90 -0.42 0.34; O -0.39 1.41 1.40; O -0.80 1.13 -1.49; O 0.05 -1.58 -1.28; O 1.88 0.74 -0.19; O -0.15 -1.27 2.05; Al -1.45 0.13 2.10; Al 2.30 0.30 -1.79; Hf -1.81 -2.13 -0.90; Al -1.00 2.94 0.82; O 2.41 0.44 2.32; O 2.40 -1.44 -2.08; Al -0.26 1.71 -3.08; Hf -2.91 1.13 -1.66; Al 3.37 0.78 0.87; O 1.46 1.04 -3.09; O -2.70 -0.91 -2.16"}}}, "+4": {"mean_from_its_crystal_eV": {"r²SCAN": 4.28, "r²SCAN+rVV10": 4.1, "PBEsol": 4.46}, "mean_from_the_free_atom_eV": {"r²SCAN": -1.99, "r²SCAN+rVV10": -2.57, "PBEsol": -3.31, "HSE06": -2.07, "DD-PBE0": -2.23}, "r²SCAN_lowest_sites": {"cell 1": {"from_its_crystal_eV": 4.88, "charge_correction_in_that_eV": 1.66, "film's_bonds_changed": {"broken": {"Al–O": 12, "Hf–O": 6}, "made": {"Al–O": 5, "Hf–O": 9}}, "neighbours_Å": "O 1.86, O 1.95, O 2.01, O 2.02, O 2.13, O 2.39", "guest's_Bader_charge_e": 1.78, "cell's_moment_μB": 2.0, "guest's_Hirshfeld_moment_μB": 1.36, "highest_filled_level": {"over_the_film's_valence_edge_eV": -0.21, "share_on_the_guest": 0.48}, "lowest_empty_level": {"over_the_film's_valence_edge_eV": 1.04, "share_on_the_guest": 0.61}, "atoms_within_3.6_Å_of_the_guest_xyz": "O 0.73 0.29 1.69; O 0.40 1.70 -0.86; O 1.17 -1.05 -1.24; O -1.75 -0.28 -0.96; O -0.44 -2.04 0.45; O -1.53 1.56 0.97; Al -2.16 -1.61 0.11; Al -1.29 2.27 -0.75; Al 0.22 -2.95 -1.19; O 2.14 -1.88 1.67; O 2.97 1.39 0.54; Al 0.58 -2.71 1.86; Al 2.12 2.43 -0.92; Hf -0.65 1.35 3.01; Al 2.11 -0.31 -2.81; Hf 2.98 -1.92 -0.24"}, "cell 2": {"from_its_crystal_eV": 3.68, "charge_correction_in_that_eV": 1.38, "film's_bonds_changed": {"broken": {"Al–O": 11, "Hf–O": 15}, "made": {"Al–O": 8, "Hf–O": 13}}, "neighbours_Å": "O 1.91, O 1.96, O 1.97, O 1.98, O 2.00, O 2.39", "guest's_Bader_charge_e": 1.86, "cell's_moment_μB": 2.0, "guest's_Hirshfeld_moment_μB": 1.46, "highest_filled_level": {"over_the_film's_valence_edge_eV": 0.46, "share_on_the_guest": 0.64}, "lowest_empty_level": {"over_the_film's_valence_edge_eV": 1.37, "share_on_the_guest": 0.67}, "atoms_within_3.6_Å_of_the_guest_xyz": "O -1.81 -0.46 0.36; O 1.86 0.60 -0.14; O -0.77 1.09 -1.44; O -0.39 1.37 1.37; O 0.04 -1.57 -1.23; O -0.08 -1.26 2.03; Al -1.41 0.11 2.16; Al 2.36 0.24 -1.76; Hf -1.82 -2.22 -0.88; Al -0.99 2.94 0.86; O 2.42 0.42 2.35; Al -0.22 1.69 -3.05; O 2.43 -1.49 -2.03; O 1.48 1.00 -3.02; O -2.67 -0.93 -2.11; Hf -2.92 1.12 -1.64"}}}}, "doubts": ["Some of these results are doubtful; see the notes after them."], "notes_on_the_results": {"doubts": ["At charge −1 in cell 1, the film ends 1.15 eV lower in r²SCAN once the guest is taken out again, and that gain isn't counted.", "At charge 0 in cell 1, the film ends 1.15 eV lower in r²SCAN once the guest is taken out again, and that gain isn't counted.", "At charge +1 in cell 1, the film ends 1.15 eV lower in r²SCAN once the guest is taken out again, and that gain isn't counted.", "At charge +2 in cell 1, the film ends 0.06 eV lower in r²SCAN once the guest is taken out again, and that gain isn't counted.", "At charge +3 in cell 1, the film ends 0.32 eV lower in r²SCAN once the guest is taken out again, and that gain isn't counted."]}, "run_times": ["the guest's starting places, by geometry alone, 2 runs: 8 to 11 s each on 4 vCPUs (AMD EPYC).", "relaxations with a learned potential, and not DFT, 24 runs (113 atoms): 4 to 22 s each on one shared H100.", "relaxations at each charge, in r²SCAN at the searches' cutoff, in our DFT code, 2 runs (113 atoms): 5,355 to 6,882 s each on 16 vCPUs (Intel Xeon 6975P-C).", "relaxations at each charge, in r²SCAN at the searches' cutoff, in our DFT code, 15 runs (113 atoms): 675 to 11,393 s each on 4 vCPUs (AMD EPYC, AMD EPYC 9755, Intel Xeon).", "relaxations of the film with the guest taken out, in r²SCAN at the searches' cutoff, in our DFT code, 12 runs (112 atoms): 67 to 1,673 s each on 4 vCPUs (AMD EPYC, AMD EPYC 9755, Intel Xeon).", "single points in r²SCAN, with the search for lower states, in our DFT code, 12 runs (112 atoms): 65 to 545 s each on 8 vCPUs (AMD EPYC 9755).", "single points in r²SCAN, then r²SCAN+rVV10, then PBEsol, with the search for lower states, in our DFT code, 14 runs (112 to 113 atoms): 82 to 705 s each on 8 vCPUs (AMD EPYC, AMD EPYC 9755, Intel Xeon).", "single points in HSE06, then DD-PBE0, with the search for lower states, in our DFT code, 2 runs (112 atoms): 20 to 22 s each on one H200.", "single points in HSE06, then DD-PBE0, with the search for lower states, in our DFT code, 12 runs (113 atoms): 32 to 72 s each on one H100.", "the free atom in r²SCAN, in our DFT code (1 atoms): 29 s on 8 vCPUs (AMD EPYC).", "the free atom in r²SCAN+rVV10, in our DFT code (1 atoms): 34 s on 8 vCPUs (AMD EPYC).", "the free atom in PBEsol, in our DFT code (1 atoms): 9 s on 8 vCPUs (AMD EPYC).", "the free atom in HSE06, in our DFT code (1 atoms): 70 s on 8 vCPUs (AMD EPYC).", "the free atom in DD-PBE0, in our DFT code (1 atoms): 97 s on 8 vCPUs (AMD EPYC).", "the guest's own crystal, relaxed in r²SCAN, in our DFT code (2 atoms): 16 s on 8 vCPUs (AMD EPYC).", "the guest's own crystal, relaxed in r²SCAN+rVV10, in our DFT code (2 atoms): 17 s on 8 vCPUs (AMD EPYC).", "the guest's own crystal, relaxed in PBEsol, in our DFT code (2 atoms): 9 s on 8 vCPUs (AMD EPYC)."]}